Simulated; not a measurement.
{"property": "binding of a point defect to a dislocation", "host": "GaP", "host_structure": "zinc-blende", "dislocation": "perfect screw dislocation", "burgers_vector": "1/2⟨110⟩, 3.86 Å long", "line": "⟨110⟩", "form": "glide set, reconstructed with a double period, which in r²SCAN lies 0.04 eV/Å above the lowest form found", "defect": "Ni in place of Ga", "series": ["Substitutes for Ga, and its vacancy, at the perfect screw dislocation (glide set) in GaP, by defect", "Ni in place of Ga at the dislocations of GaP, by dislocation"], "definition": "The defect's energy in the perfect crystal less that at its best place found at the core, each over the same cell without it, so that a positive value means attraction. The defect is defined by the atoms added and removed, and may take any shape. The main value has the Fermi level at the middle of each method's own gap, and on each side the charge that HSE06 makes stable there, among those found. The cores' own bands keep their filling.", "cell": "A periodic cell of 576 atoms, 15.4 Å long along the line, has two straight dislocations of opposite sign. Each lies 19 Å from the nearest other, and the cell was strained to cancel its mean stress, except along the line. They were begun undissociated, and the cell is too small for widely split partials. One dislocation takes the defect.", "method": "Plane-wave PAW DFT in our DFT code, at 0 K, with no vibrations or spin–orbit coupling. Every run has a cutoff of 330 eV (the middle of its fade, and below the program's default for many elements) and Gaussian smearing of 0.01 eV. r²SCAN relaxed the structures, at its own lattice. The values in HSE06 and a dielectric-dependent r²SCAN hybrid (10.7% exact exchange, which is 1/ε∞ in r²SCAN) are single points on those. Each supercell's energy follows our DFT code's search for lower electronic states, magnetic ones included. The reference is a perfect supercell of 576 atoms with the same length along the line. Forces are under 0.02 eV/Å, at the k-point (¼, ¼, ¼). Charged cells have Kumagai and Oba's correction, with r²SCAN's static permittivity (a mean of 11.4), and the two cells are aligned by the potential at the atoms farthest from the cores. A charge counts only where our own test finds its carriers bound to the defect, and not spread through the cell or along a core. A carrier that only a hybrid's own relaxation would trap is missed.", "search": "At the core the learned potential PET-OMat made 63 relaxations, from unlike sites and from random leaps. At each charge of the main search another learned potential relaxed 43 starts. DFT relaxed 24 structures: the lowest of those and some sites picked for their strain or bonding, and at other charges its own lowest and some with a bond opened. The perfect crystal was searched likewise, with 5 in DFT. At the charge +1 at the core, HSE06 was also run on a structure of higher spin (3 P at 2.17–2.21 Å, 1.4 Å from the core's middle), which in r²SCAN has 2 μB and lies 0.15 eV above the best. Each hybrid that ran at that charge takes the lower of the two, which in HSE06 is that structure. At the charge −1 at the core, HSE06 was also run on a structure of higher spin (4 P at 2.27–2.38 Å, 2.5 Å from the core's middle), which in r²SCAN has 2 μB and lies 0.11 eV above the best. Each hybrid that ran at that charge takes the lower of the two, which in HSE06 and the dielectric-dependent r²SCAN hybrid is that structure.", "known_errors": "This kind of calculation missed its small check against measurements. In Si, r²SCAN binds neutral O 44% and neutral B 90% more strongly than measured, and neutral Au 53% more weakly, though measurements average over sites. A weaker check of sites, mostly against images of nitride alloys, passed with 9 of 10: in eight cases in GaN, AlN and diamond (four from one experiment) r²SCAN puts the solute on the observed side of the core, as its size alone would, and in GaN it picks the dislocation that gathers more Al, but not the one that gathers more Mg. Binding energies in other hosts, and the charge levels, are unchecked. In 15 repeats, a cell with 1.8 times the atoms changed r²SCAN's binding by 0.025 eV (3%) on average, and by up to 0.08 eV (20%) for a charged dopant in GaAs. In 5, a longer line changed it by 0.016 eV (1%) on average. In 29 random cases, two searches from different seeds, one twice as wide and neither with exchanges of atoms, gave main values within 0.05 eV in 25. For a vacancy and an interstitial in SiC they differed by 0.6 and 0.7 eV (19 and 66%). In 6 cases the energy at some charge differed by over 0.1 eV, so the other charges and the levels are less sure. On 67 bindings in 14 semiconductors, r²SCAN in VASP differed by 0.024 eV (2%) on average, and at most by 0.18 eV (43%), for Cu in InP. That leaves out five in which VASP ended in another spin state, and those in which it gave no value. In 58 tests of r²SCAN, PBEsol and RPBE on small cells, these settings gave forces within 0.5% of those at 600 eV with the default cores.", "doubts": ["Some of these results are doubtful; see the notes after them."], "charge": {"at_the_core": -1, "in_the_perfect_crystal": -1}, "binding_energy_eV": {"r²SCAN": 0.66, "HSE06": 0.59, "dielectric-dependent r²SCAN hybrid": 0.55}, "agreement": "All find attraction. They span 0.11 eV, or 18% of their mean size.", "by_charge": {"+2": {"r²SCAN at the core": "4 P at 2.23–2.31 Å, 1.0 μB, but not stable while the clean core is neutral, so the core itself may hold these carriers", "r²SCAN in the perfect crystal": "not calculated"}, "+1": {"r²SCAN at the core": "4 P at 2.23–2.31 Å, 0.0 μB", "r²SCAN in the perfect crystal": "leaves holes in a band"}, "0": {"r²SCAN at the core": "4 P at 2.24–2.32 Å, 1.0 μB", "r²SCAN in the perfect crystal": "4 P at 2.26 Å, 3.0 μB", "binding_eV": {"r²SCAN": 0.62, "HSE06": 0.66}}, "−1": {"r²SCAN at the core": "4 P at 2.22–2.30 Å, 0.0 μB", "r²SCAN in the perfect crystal": "4 P at 2.27 Å, 2.0 μB", "binding_eV": {"r²SCAN": 0.66, "HSE06": 0.59}}, "−2": {"r²SCAN at the core": "4 P at 2.24–2.33 Å, 1.0 μB", "r²SCAN in the perfect crystal": "4 P at 2.22–2.25 Å, 1.0 μB", "binding_eV": {"r²SCAN": 0.78, "HSE06": 0.76}}, "−3": {"r²SCAN at the core": "not calculated", "r²SCAN in the perfect crystal": "4 P at 2.17 Å, 0.0 μB"}}, "charge_levels": {"about": "Transitions between the charges that count, in eV above the perfect crystal's valence edge, so with no shallow, hydrogen-like ones. HSE06 has only the charges that r²SCAN makes stable, or nearly so, in or near its gap, at the core or in the crystal. The core's are given only within the window in which the clean core stays neutral, as judged by the clean array's bands and by opening a bond to trap two carriers. Here it's narrowed by a deeper trap, which separate runs found by relaxing a guest's charged form without the guest.", "r²SCAN": {"crystal's_gap": 1.85, "in_the_perfect_crystal": {"0/−1": 0.47, "−1/−2": 1.31}, "window": [0.16, 1.29], "at_the_core": {"+1/0": 0.39, "0/−1": 0.44, "−1/−2": 1.18}, "binding_eV_with_the_Fermi_level_at_the_window's_ends": [0.86, 0.77]}, "HSE06": {"crystal's_gap": 2.23, "in_the_perfect_crystal": {"0/−1": 0.38, "−1/−2": 1.64}, "window": [0.4, 1.68], "at_the_core": {"+1/−1": 0.68, "−1/−2": 1.48}, "binding_eV_with_the_Fermi_level_at_the_window's_ends": [1.16, 0.76]}}, "by_place": {"about": "r²SCAN's binding at each unlike place that it relaxed, with the charge 0 there and in the perfect crystal.", "columns": ["x from the core's middle (Å)", "y", "the clean site's volume (% over the crystal's)", "nearest atoms", "binding (eV)"], "rows": [[2.5, 0.5, 6.1, "4 P at 2.24–2.32 Å, with 1 μB, for 3 in the crystal", 0.62], [0.4, -2.6, 6.3, "4 P at 2.24–2.31 Å, with 1 μB, for 3 in the crystal", 0.6], [-1.0, 0.8, 8.1, "3 P at 2.18–2.24 Å, with 1 μB, for 3 in the crystal", 0.4], [-1.2, 0.7, 8.3, "3 P at 2.18–2.24 Å, with 1 μB, for 3 in the crystal", 0.39], [2.7, 0.6, -0.3, "4 P at 2.22–2.30 Å, with 1 μB, for 3 in the crystal", 0.38], [0.4, -2.5, 6.3, "4 P at 2.26–2.31 Å, with 1 μB, for 3 in the crystal", 0.34], [-4.2, 0.7, -3.0, "4 P at 2.23–2.25 Å, with 1 μB, for 3 in the crystal", 0.25], [9.4, -8.9, 0.2, "4 P at 2.26 Å", 0.01, "between the dislocations"]]}, "structures_in_r²SCAN": {"about": "Of the main states. Atoms are given in Å from the guest, with z along the line, and at the core y normal to {111}. The crystal's nearest neighbours are 2.36 Å apart. A Löwdin charge depends on its basis, and suits only a comparison of the two places.", "clean_core": {"period_ang": 7.71, "in_7.71_ang_of_line": {"rings_of_3_4_5_or_7_atoms": {"5": 4, "7": 8}, "atoms_without_their_four_usual_neighbours": {"Ga bonded to 1 Ga and 3 P": 2, "P bonded to 3 Ga and 1 P": 2}}, "shortest_and_longest_bonds_ang": {"Ga–P": [2.3, 2.52], "P–P": [2.3, 2.3], "Ga–Ga": [2.62, 2.62]}, "least_and_greatest_bond_angle_deg": [91, 127]}, "at_the_core": {"ang_from_the_core's_middle": 2.6, "clean_site's_Voronoi_volume_percent_over_the_crystal's": 6.3, "clean_site's_neighbours": {"P": 4}, "electron's_potential_energy_at_the_clean_site_over_the_far_atoms'_eV": -0.21, "nearest_atoms": "4 P at 2.22–2.30 Å", "ang_off_its_site": 0.01, "host_atoms_that_moved_over_0.3_bonds": 0, "Lowdin_charge_e": 0.61, "moment_added_to_the_cell_muB": 0.0, "charge_correction_eV": 0.06, "atoms": ["Ni 0.00 0.00 0.00", "P 0.95 -0.81 -1.84", "P 1.23 -0.79 1.68", "P 0.02 2.05 1.03", "P -2.08 -0.55 -0.81", "Ga -3.36 0.15 0.97", "Ga 0.04 -0.08 3.58", "Ga 3.21 -0.06 -1.66", "Ga -1.43 3.31 -0.36", "Ga -2.19 -2.94 -0.62", "Ga 1.16 -3.13 1.68", "Ga 2.14 3.05 0.68", "P -2.23 -0.70 3.06", "Ga 1.11 -3.14 -2.12", "Ga -0.02 -0.15 -3.98", "P 0.08 2.25 3.33", "Ga 3.40 -0.05 2.16", "P 3.14 2.30 -1.39", "P -1.09 -3.84 1.38"]}, "in_the_perfect_crystal": {"nearest_atoms": "4 P at 2.27 Å", "ang_off_its_site": 0.1, "host_atoms_that_moved_over_0.3_bonds": 0, "Lowdin_charge_e": 0.83, "moment_added_to_the_cell_muB": 2.0, "guest's_Hirshfeld_moment_muB": 1.23, "charge_correction_eV": 0.06, "atoms": ["Ni 0.00 0.00 0.00", "P 1.08 -0.78 1.83", "P -0.07 2.26 -0.14", "P -2.16 -0.71 -0.13", "P 0.98 -0.71 -1.92", "Ga -0.01 -0.01 3.75", "Ga -1.13 3.12 1.78", "Ga 3.28 -0.01 1.86", "Ga 2.12 3.12 -0.10", "Ga -3.33 0.01 1.78", "Ga 1.09 -3.11 1.87", "Ga -2.24 -3.06 -0.09", "Ga 3.23 0.00 -2.00", "Ga 1.06 -3.06 -2.00", "Ga -0.03 0.01 -3.91", "Ga -3.36 0.01 -2.00", "Ga -1.14 3.16 -2.00"]}}, "notes_on_the_results": {"doubts": ["The main value in HSE06 and the dielectric-dependent r²SCAN hybrid is for another structure at the core, which was relaxed with 2 μB, while r²SCAN's has 0."]}, "run_times": ["r²SCAN relaxation of the host alone in the dipole's cell, with a search for lower electronic states, in our DFT code (576 atoms): 46 s on one H200.", "a search of a defect's sites and shapes, with the learned potential PET-OMat, 2 runs (576 atoms): 99 to 187 s each on 16 vCPUs (AMD EPYC, Intel Xeon).", "r²SCAN relaxation of the defect in the dipole's cell, with a search for lower electronic states, in our DFT code, 24 runs (576 atoms): 78 to 140 s each on one H100.", "relaxations with a learned potential, and not DFT, 10 runs (576 atoms): 2 to 10 s each on one shared H100.", "r²SCAN relaxation of the host after the guest has left, in the dipole's cell, with a search for lower electronic states, in our DFT code, 3 runs (576 atoms): 50 to 57 s each on one H100.", "HSE06 single point of the defect in the dipole's cell, with a search for lower electronic states, in our DFT code, 7 runs (576 atoms): 198 to 538 s each on one H100.", "HSE06 single point of the host alone in the dipole's cell, with a search for lower electronic states, in our DFT code (576 atoms): 79 s on one H200.", "HSE06 single point of the defect in the dipole's cell, with a search for lower electronic states, in our DFT code, which lacked memory, which ended unfinished: 1,533 s on 60 vCPUs (AMD EPYC).", "r²SCAN relaxation of carriers that the clean core traps, in the dipole's cell, with a search for lower electronic states, in our DFT code, 4 runs (576 atoms): 43 to 82 s each on one H200.", "HSE06 single point of carriers that the clean core traps, in the dipole's cell, with a search for lower electronic states, in our DFT code (576 atoms): 101 s on one H100.", "HSE06 single point of carriers that the clean core traps, in the dipole's cell, with a search for lower electronic states, in our DFT code, 2 runs (576 atoms): 78 to 92 s each on one H200.", "dielectric-dependent r²SCAN hybrid single point of the defect in the dipole's cell, with a search for lower electronic states, in our DFT code, 2 runs (576 atoms): 452 to 493 s each on one H100.", "dielectric-dependent r²SCAN hybrid single point of the host alone in the dipole's cell, with a search for lower electronic states, in our DFT code (576 atoms): 114 s on one H200.", "r²SCAN relaxation of the host alone in the perfect supercell, with a search for lower electronic states, in our DFT code (576 atoms): 35 s on one H200.", "r²SCAN relaxation of the defect in the perfect supercell, with a search for lower electronic states, in our DFT code, 5 runs (576 atoms): 70 to 116 s each on one H100.", "HSE06 single point of the defect in the perfect supercell, with a search for lower electronic states, in our DFT code, 4 runs (576 atoms): 140 to 396 s each on one H100.", "HSE06 single point of the host alone in the perfect supercell, with a search for lower electronic states, in our DFT code (576 atoms): 79 s on one H200.", "dielectric-dependent r²SCAN hybrid single point of the defect in the perfect supercell, with a search for lower electronic states, in our DFT code (576 atoms): 262 s on one H100.", "dielectric-dependent r²SCAN hybrid single point of the host alone in the perfect supercell, with a search for lower electronic states, in our DFT code (576 atoms): 112 s on one H200."]}